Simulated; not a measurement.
{"material": "amorphous Ta₀.₇Ti₀.₃O₂.₃₅ on monolayer MoS₂", "family": "amorphous insulators on monolayer channels", "design": {"channel": "MoS2", "host": "Ta", "guest": "Ti", "share": 0.3, "nitrogen": 0}, "what": "one cell of amorphous Ta₀.₇Ti₀.₃O₂.₃₅", "formula": "Ta20Ti9O68", "method": "Quenched from the melt with the learned potential PET-MAD, which also gave the vibrations, and relaxed with its cell in r²SCAN (our DFT code). The gap with vibrations is from one snapshot, so its difference from the gap at rest is noisy. A gap is at Γ. It passes over one filled level for every 20 anions, and up to as many empty ones that are spread over fewer than ten atoms. The optical permittivity is from r²SCAN in VASP.", "check_against_measurements": {"summary": "This method failed its check, against 20 barriers for holes by photoemission on MoS₂ and WS₂ of one or more layers. A change of insulator was 1.31 eV off (root mean square), where 0.5 was allowed and predicting no change gives 1.28. The values were 1.0 eV off, and the worst, one each of TiO₂ and ZnO, 2.5 eV. Three changes of channel on silica were 0.95 eV off, against 0.57. Six conduction edges by internal photoemission were from 0.4 eV too low to 1.4 eV too high. These figures are from before hydrogen was tethered to the anions in the melt. The channel's gap, which the barrier for electrons subtracts, is unchecked, as are the density, the permittivity and the bonds.", "properties": {}}, "caveats": ["By our own rule, a cell is partly crystallised if its cations' strongest Bragg peak is over half a perfect crystal's. Glassy ones have 0.15 to 0.4 of it, and some lie between.", "The hybrid's gaps of these glasses can miss those of real films by about 2 eV either way. Silica's is 9.9 eV against a measured 8.9 (Afanas'ev and Stesmans, 2000)."], "quench_ps": 13.8, "partly_crystallised": false, "density_g_cm3": 5.864, "optical_permittivity_zz": 3.98, "gap_ev": {"r2scan": 3.799, "hse06": 4.95, "dielectric_dependent_pbe0": 5.733, "dielectric_dependent_pbe0_with_vibrations": 5.44}, "cations": {"Ta": {"anions_around": 5.6, "median_bond_angstrom": 1.969}, "Ti": {"anions_around": 4.889, "median_bond_angstrom": 1.863}}, "largest_force_left_ev_angstrom": 0.05, "structure_from_learned_potential": {"lattice_angstrom": [[11.375, 0.0, 0.0], [0.0, 11.375, 0.0], [0.0, 0.0, 11.375]], "sites_fractional": [["Ta", 0.0815, 0.6468, 0.0454], ["O", 0.8937, 0.1581, 0.5208], ["O", 0.3322, 0.5097, 0.3123], ["O", 0.3749, 0.0448, 0.9236], ["Ta", 0.2767, 0.421, 0.9474], ["Ti", 0.998, 0.3841, 0.2425], ["Ti", 0.392, 0.5882, 0.6944], ["Ta", 0.9993, 0.6351, 0.3453], ["O", 0.2611, 0.9438, 0.3938], ["O", 0.3752, 0.7608, 0.701], ["O", 0.9097, 0.942, 0.6403], ["Ta", 0.2732, 0.643, 0.4109], ["O", 0.9028, 0.3299, 0.8657], ["O", 0.3398, 0.0334, 0.5952], ["O", 0.5957, 0.9598, 0.9477], ["Ti", 0.3894, 0.6756, 0.095], ["Ta", 0.7344, 0.4526, 0.4028], ["O", 0.7572, 0.7826, 0.0994], ["Ta", 0.1382, 0.9154, 0.2681], ["O", 0.9527, 0.6899, 0.5085], ["O", 0.9101, 0.5929, 0.9689], ["O", 0.6963, 0.8565, 0.3081], ["O", 0.1312, 0.1415, 0.4765], ["O", 0.1551, 0.9184, 0.6626], ["O", 0.3249, 0.2504, 0.3968], ["Ta", 0.0555, 0.2988, 0.76], ["O", 0.4916, 0.9361, 0.1769], ["O", 0.3419, 0.5681, 0.5454], ["Ti", 0.9096, 0.7252, 0.8542], ["Ta", 0.8219, 0.4575, 0.01], ["Ta", 0.7474, 0.2686, 0.8507], ["O", 0.8228, 0.6084, 0.7623], ["O", 0.7274, 0.2746, 0.0385], ["O", 0.8072, 0.4985, 0.5518], ["Ta", 0.671, 0.0015, 0.3889], ["Ta", 0.0328, 0.8446, 0.5829], ["O", 0.034, 0.9248, 0.4323], ["Ta", 0.5673, 0.3312, 0.6493], ["O", 0.7092, 0.0338, 0.5449], ["O", 0.7374, 0.2788, 0.6821], ["Ta", 0.9206, 0.5744, 0.6409], ["O", 0.1443, 0.3123, 0.8928], ["O", 0.945, 0.2493, 0.3115], ["O", 0.4888, 0.3323, 0.2282], ["O", 0.5734, 0.2303, 0.8074], ["O", 0.0016, 0.7225, 0.714], ["Ti", 0.6885, 0.6727, 0.202], ["O", 0.1492, 0.3547, 0.2678], ["O", 0.7396, 0.5364, 0.1246], ["O", 0.7776, 0.0955, 0.8355], ["O", 0.2907, 0.3453, 0.0967], ["O", 0.6207, 0.3668, 0.4941], ["Ti", 0.7512, 0.9691, 0.9387], ["O", 0.1381, 0.5259, 0.9582], ["Ti", 0.8426, 0.0872, 0.6494], ["Ta", 0.6234, 0.2518, 0.1751], ["O", 0.645, 0.1258, 0.2779], ["O", 0.3658, 0.7241, 0.2701], ["O", 0.8166, 0.001, 0.0813], ["O", 0.0829, 0.0685, 0.2523], ["O", 0.0329, 0.5661, 0.1894], ["O", 0.52, 0.1799, 0.0567], ["O", 0.4327, 0.2539, 0.6065], ["O", 0.5098, 0.9718, 0.4066], ["O", 0.0181, 0.4482, 0.6846], ["Ti", 0.4561, 0.1811, 0.9134], ["O", 0.7241, 0.3504, 0.272], ["Ta", 0.3973, 0.8868, 0.3082], ["Ta", 0.2789, 0.1814, 0.5456], ["O", 0.2229, 0.6985, 0.0981], ["Ta", 0.9885, 0.1128, 0.389], ["O", 0.5459, 0.6707, 0.1526], ["Ta", 0.306, 0.864, 0.5929], ["O", 0.3006, 0.517, 0.7925], ["O", 0.0354, 0.7709, 0.9446], ["O", 0.3721, 0.3073, 0.8743], ["Ti", 0.4539, 0.9385, 0.0194], ["O", 0.8733, 0.7242, 0.285], ["O", 0.9759, 0.16, 0.7292], ["O", 0.1321, 0.5532, 0.425], ["O", 0.7064, 0.4309, 0.8896], ["O", 0.8102, 0.8452, 0.8592], ["O", 0.007, 0.8625, 0.1696], ["O", 0.1863, 0.751, 0.5371], ["O", 0.9389, 0.3743, 0.0961], ["O", 0.8493, 0.0123, 0.3271], ["Ta", 0.8438, 0.8846, 0.2009], ["O", 0.2743, 0.9217, 0.1784], ["O", 0.4131, 0.7899, 0.9872], ["Ta", 0.3197, 0.3561, 0.2642], ["O", 0.5224, 0.4806, 0.6958], ["O", 0.9078, 0.482, 0.353], ["O", 0.134, 0.7419, 0.3204], ["O", 0.6693, 0.5882, 0.3528], ["O", 0.3799, 0.5401, 0.0158], ["O", 0.3899, 0.7855, 0.4663], ["O", 0.1928, 0.2644, 0.6609]]}, "structure_after_r2scan": {"lattice_angstrom": [[11.638, -0.058, -0.179], [-0.058, 11.39, 0.881], [-0.179, 0.881, 11.045]], "sites_fractional": [["Ta", 0.072, 0.6424, 0.0335], ["O", 0.8806, 0.082, 0.5631], ["O", 0.3254, 0.5146, 0.2916], ["O", 0.3783, 0.0806, 0.9128], ["Ta", 0.2741, 0.4347, 0.944], ["Ti", 0.9894, 0.3869, 0.2706], ["Ti", 0.4004, 0.5804, 0.6757], ["Ta", 0.9982, 0.641, 0.3502], ["O", 0.2605, 0.9404, 0.4017], ["O", 0.4105, 0.7427, 0.6758], ["O", 0.9627, 0.8778, 0.6857], ["Ta", 0.2746, 0.6374, 0.3925], ["O", 0.9285, 0.2569, 0.8863], ["O", 0.3479, 0.0182, 0.6047], ["O", 0.5859, 0.9562, 0.9091], ["Ti", 0.3696, 0.6862, 0.0774], ["Ta", 0.7332, 0.466, 0.402], ["O", 0.7616, 0.8189, 0.0667], ["Ta", 0.1233, 0.9389, 0.2767], ["O", 0.9646, 0.6622, 0.5183], ["O", 0.9097, 0.6066, 0.9528], ["O", 0.6854, 0.8515, 0.2742], ["O", 0.1268, 0.122, 0.518], ["O", 0.187, 0.8617, 0.6726], ["O", 0.3114, 0.2432, 0.4133], ["Ta", 0.0646, 0.2736, 0.7807], ["O", 0.466, 0.9278, 0.1343], ["O", 0.3568, 0.5489, 0.5263], ["Ti", 0.913, 0.7556, 0.823], ["Ta", 0.813, 0.4744, 0.0136], ["Ta", 0.7699, 0.2666, 0.8575], ["O", 0.8057, 0.6699, 0.7376], ["O", 0.7178, 0.3242, 0.0156], ["O", 0.7882, 0.5167, 0.5569], ["Ta", 0.6656, 0.9734, 0.3782], ["Ta", 0.0619, 0.7866, 0.5968], ["O", 0.034, 0.9113, 0.4508], ["Ta", 0.567, 0.3334, 0.6559], ["O", 0.6859, 0.926, 0.5335], ["O", 0.7354, 0.3098, 0.6896], ["Ta", 0.888, 0.5505, 0.6809], ["O", 0.1623, 0.3112, 0.9005], ["O", 0.9413, 0.2509, 0.3656], ["O", 0.4802, 0.3305, 0.2492], ["O", 0.5891, 0.2366, 0.8281], ["O", 0.0196, 0.6604, 0.7325], ["Ti", 0.6742, 0.7004, 0.1683], ["O", 0.1401, 0.3634, 0.2754], ["O", 0.7217, 0.5717, 0.0876], ["O", 0.7839, 0.1, 0.8233], ["O", 0.2867, 0.3344, 0.1065], ["O", 0.6131, 0.3772, 0.4904], ["Ti", 0.7356, 0.9597, 0.9411], ["O", 0.1336, 0.5219, 0.963], ["Ti", 0.8953, 0.0259, 0.7233], ["Ta", 0.6138, 0.271, 0.2007], ["O", 0.6519, 0.148, 0.3192], ["O", 0.3547, 0.7329, 0.2445], ["O", 0.7848, 0.0362, 0.0694], ["O", 0.0721, 0.0922, 0.2829], ["O", 0.0179, 0.5781, 0.1921], ["O", 0.5406, 0.1856, 0.0829], ["O", 0.4323, 0.2467, 0.6286], ["O", 0.4985, 0.974, 0.3618], ["O", 0.9983, 0.4144, 0.6962], ["Ti", 0.4687, 0.206, 0.9346], ["O", 0.7232, 0.3784, 0.2656], ["Ta", 0.3822, 0.8936, 0.2851], ["Ta", 0.2853, 0.1728, 0.5745], ["O", 0.21, 0.6957, 0.0876], ["Ta", 0.9917, 0.096, 0.434], ["O", 0.5353, 0.7017, 0.1164], ["Ta", 0.3171, 0.8554, 0.5737], ["O", 0.2933, 0.5256, 0.7789], ["O", 0.0304, 0.7857, 0.9333], ["O", 0.3993, 0.3427, 0.8978], ["Ti", 0.4434, 0.9381, 0.9735], ["O", 0.8835, 0.7445, 0.2741], ["O", 0.0155, 0.1097, 0.7645], ["O", 0.1369, 0.5478, 0.4112], ["O", 0.8117, 0.4495, 0.8351], ["O", 0.8227, 0.8884, 0.8357], ["O", 0.9982, 0.922, 0.1627], ["O", 0.2031, 0.7225, 0.535], ["O", 0.9241, 0.3911, 0.1162], ["O", 0.8376, 0.0047, 0.3267], ["Ta", 0.8397, 0.9117, 0.1959], ["O", 0.2512, 0.9602, 0.1782], ["O", 0.3737, 0.8025, 0.9468], ["Ta", 0.3073, 0.3593, 0.2674], ["O", 0.5286, 0.4773, 0.6986], ["O", 0.9039, 0.4853, 0.3687], ["O", 0.1254, 0.7572, 0.3134], ["O", 0.6696, 0.6015, 0.3265], ["O", 0.3674, 0.5482, 0.0172], ["O", 0.387, 0.7741, 0.4407], ["O", 0.1969, 0.2493, 0.6782]]}, "run_times": ["r²SCAN and HSE06 on the channel in our DFT code, 2 runs (3 to 12 atoms): 8 to 30 s each on 16 vCPUs (AMD EPYC, Intel Xeon).", "melt, quench and vibrations of the glass with PET-MAD, 6 runs (97 atoms): 1,392 to 2,177 s each on 4 vCPUs (AMD EPYC).", "r²SCAN relaxation of the glass in our DFT code, 6 runs (97 atoms): 193 to 1,051 s each on 16 vCPUs (AMD EPYC, Intel Xeon).", "levels of the glass in our DFT code, once with HSE06 and twice with dielectric-dependent PBE0, 6 runs (97 atoms): 262 to 552 s each on 16 vCPUs (AMD EPYC, Intel Xeon).", "melt and quench of the film with PET-MAD, 16 runs (126 atoms): 960 to 2,723 s each on 4 vCPUs (AMD EPYC, Intel Xeon).", "relaxation of the sheet on the film with PET-MAD and D3, 16 runs (162 atoms): 347 to 624 s each on 4 vCPUs (AMD EPYC).", "r²SCAN+rVV10 relaxation of the stack in our DFT code, 16 runs (162 atoms): 69 to 230 s each on 16 vCPUs (AMD EPYC, Intel Xeon)."]}